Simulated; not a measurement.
{"formula": "La3Au4Al2", "space_group": "C2/m", "property": "Mössbauer parameters", "of": {"nucleus": "197Au"}, "method": {"name": "r²SCAN", "program": "dft", "known_error": "Those of linear gold(I) were 11 to 38% too small, and those of square-planar gold(III) up to 1.9 mm/s off, most of all where the measured one is near zero."}, "notes": ["Spin–orbit coupling is left out, which can move the gradients at and beside Au. In our tests it moved some heavy elements' by next to nothing, and Bi's in Bi₂Se₃ by over half.", "The line was fitted to shifts from −1.47 to +2.45 mm/s, so one outside that range may be further off."], "structure": {"cell": {"a": 11.395, "b": 4.599, "c": 8.908, "beta": 113.46}, "sites": [["La", "2a", 0, 0, 0], ["La", "4i", 0.366, 0, 0.3107], ["Au", "4i", 0.095, 0, 0.4101], ["Au", "4i", 0.2851, 0, 0.9268], ["Al", "4i", 0.3348, 0, 0.6635]], "relaxed_in": "r²SCAN", "starting_structure": "a calculated one from the Open Quantum Materials Database"}, "values": {"sites": {"Au1": {"isomer_shift_mm_per_s": null, "quadrupole_splitting_mm_per_s": -2.09, "Vzz_1e21_V_per_m2": -19.3, "asymmetry": 0.35, "Vzz_axis": "along b"}, "Au2": {"isomer_shift_mm_per_s": null, "quadrupole_splitting_mm_per_s": 4.37, "Vzz_1e21_V_per_m2": 39.2, "asymmetry": 0.57, "Vzz_axis": "at 82° to its shortest bond (to Al)"}}}, "ground_state": {"method": "r²SCAN", "program": "dft", "energy_above_hull_meV_per_atom": 4, "magnetic_order": "none"}, "notes_on_the_results": {"notes": ["The parameters are for atoms at rest. Velocities are for the γ ray of 77.3 keV. The splitting has the sign of eQVzz, for the ground level's tabulated quadrupole moment Q of +547 mb (Stone, IAEA, INDC(NDS)-0833, 2021). A site's number counts its element's sites in the structure's order.", "At Au1 the isomer shift comes out as +5.18 mm/s.", "At Au2 the isomer shift comes out as +6.12 mm/s.", "By Löwdin's projections in the DFT code, Au1's d orbitals hold 9.56 electrons, and dxy + dx²−y² − (dxz + dyz)/2 − dz² is +0.04, with z along the axis of Vzz; Au2's d orbitals hold 9.58 electrons, and dxy + dx²−y² − (dxz + dyz)/2 − dz² is −0.02, with z along the axis of Vzz. These counts move charge from anions to cations, so they compare only between sites with like neighbours, and to about 0.03 electron. A positive imbalance makes Vzz more positive, but uneven p orbitals, which aren't counted, often outweigh it.", "The isomer shift is against a source in Pt, from the density at the nucleus by a straight line that is fitted to the measured shifts of 12 sites. It misses those by nearly a fifth of their range, so the shift isn't given as a value."]}, "run_times": {"this_property": ["r²SCAN single point with electric field gradients (9 atoms, 1,920 k-points): 59 s on 16 vCPUs (Intel Xeon).", "r²SCAN single point with electric field gradients on a coarser k-mesh as a check (9 atoms, 972 k-points): 2.3 min on 4 vCPUs (Intel Xeon).", "r²SCAN single point (9 atoms, 432 k-points): 13 s on 16 vCPUs (AMD EPYC).", "Together these used 28 vCPU-minutes."]}}